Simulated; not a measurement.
{"series": "CH3C(CH2)CH2*, on the clean faces of conductors", "what_changes": "the face", "about": "These values are gathered from the members' own records, and the series may have further members that aren't given here. A pair of members is compared in the methods that have both. The methods disagree on it if two put it in opposite orders, each by more than any stated margin, and it's otherwise too close to tell if one is within that margin. Signs are counted likewise. A percentage is null where the mean size is within the margin. Agreement between methods doesn't show that they're right.", "quantities": [{"quantity": "the energy of 4 CH4(g) → CH3C(CH2)CH2* + 4.5 H2(g), in eV", "methods_and_checks": ["Plane-wave PAW DFT. rev-vdW-DF2 made the structures and vibrations, from starts that learned potentials proposed, and r²SCAN+rVV10, optB88-vdW and RPBE are single points on those structures. optB88-vdW is close kin to rev-vdW-DF2, so their agreement shows little, and RPBE has no dispersion, so it binds large fragments too weakly. A star marks what is adsorbed. Each fragment is alone in its cell on a clean face, where a film that grows is crowded and rough. Energies are electronic, with no zero-point energy unless they say so. Against 9 binding energies of H, O and small molecules on Ru, Rh and Ir, derived from measurements, the mean absolute error was 0.33 eV (29% of the mean size) in rev-vdW-DF2, 0.49 (43%) in r²SCAN+rVV10, 0.33 (29%) in optB88-vdW and 0.29 (25%) in RPBE. In rev-vdW-DF2, all of them were too strong. RPBE's error is mostly that of NH₃ and two alkanes, which it binds too weakly or not at all. In rev-vdW-DF2, 7 differences between them of over 0.2 eV (0.61 on average) were 25% off, and 100% had the right sign. So rev-vdW-DF2 missed our pass mark (0.2 eV and 25%, with differences under 50% off and 85% right in sign). Trends between faces are barely tested. No measured case had a halogen, a precursor or a large ligand, or was on Mo or a compound."], "members": [{"member": "Al₃Sc(111)", "rev-vdW-DF2": 2.91, "r²SCAN+rVV10": 3.32, "optB88-vdW": 2.86, "RPBE": 4.2}, {"member": "Al₃Ta(110)", "rev-vdW-DF2": 2.62, "r²SCAN+rVV10": 3.03, "optB88-vdW": 2.53, "RPBE": 3.74}, {"member": "CsCl-type RuSi(110)", "rev-vdW-DF2": 2.81, "r²SCAN+rVV10": 3.16, "optB88-vdW": 2.82, "RPBE": 4.32}, {"member": "Cu(111)", "rev-vdW-DF2": 3.43, "r²SCAN+rVV10": 3.58, "optB88-vdW": 3.37, "RPBE": 4.88}, {"member": "HfN(100)", "rev-vdW-DF2": 2.07, "r²SCAN+rVV10": 2.16, "optB88-vdW": 1.88, "RPBE": 3.38}, {"member": "IrAl(110)", "rev-vdW-DF2": 2.46, "r²SCAN+rVV10": 2.71, "optB88-vdW": 2.53, "RPBE": 3.9}, {"member": "Mo(110)", "rev-vdW-DF2": 1.5, "r²SCAN+rVV10": 1.69, "optB88-vdW": 1.63, "RPBE": 3.14}, {"member": "Mo(111)", "rev-vdW-DF2": 2.1, "r²SCAN+rVV10": 2.28, "optB88-vdW": 2.09, "RPBE": 3.6}, {"member": "Mo(321)", "rev-vdW-DF2": 1.47, "r²SCAN+rVV10": 1.61, "optB88-vdW": 1.49, "RPBE": 2.81}, {"member": "Mo₃Si(110)", "rev-vdW-DF2": 2.78, "r²SCAN+rVV10": 3.16, "optB88-vdW": 2.73, "RPBE": 4.1}, {"member": "NiAl(100)", "rev-vdW-DF2": 1.84, "r²SCAN+rVV10": 2.21, "optB88-vdW": 1.72, "RPBE": 3.14}, {"member": "NiAl(110)", "rev-vdW-DF2": 3.38, "r²SCAN+rVV10": 3.78, "optB88-vdW": 3.27, "RPBE": 4.63}, {"member": "Ni₂Al₃(10-11)", "rev-vdW-DF2": 2.12, "r²SCAN+rVV10": 2.54, "optB88-vdW": 2.01, "RPBE": 3.34}, {"member": "RhAl(110)", "rev-vdW-DF2": 2.75, "r²SCAN+rVV10": 3.05, "optB88-vdW": 2.78, "RPBE": 4.19}, {"member": "Ru(0001)", "rev-vdW-DF2": 1.96, "r²SCAN+rVV10": 2.08, "optB88-vdW": 2.13, "RPBE": 3.75}, {"member": "Ru(10-11)", "rev-vdW-DF2": 1.75, "r²SCAN+rVV10": 1.85, "optB88-vdW": 1.93, "RPBE": 3.47}, {"member": "Ru(10-15)", "rev-vdW-DF2": 1.53, "r²SCAN+rVV10": 1.66, "optB88-vdW": 1.57, "RPBE": 2.99}, {"member": "RuAl(100)", "rev-vdW-DF2": 2.43, "r²SCAN+rVV10": 2.89, "optB88-vdW": 2.33, "RPBE": 3.57}, {"member": "RuAl(110)", "rev-vdW-DF2": 2.2, "r²SCAN+rVV10": 2.43, "optB88-vdW": 2.29, "RPBE": 3.68}, {"member": "TiN(100)", "rev-vdW-DF2": 2.86, "r²SCAN+rVV10": 3.04, "optB88-vdW": 2.69, "RPBE": 4.24}, {"member": "W(110)", "rev-vdW-DF2": 1.42, "r²SCAN+rVV10": 1.46, "optB88-vdW": 1.61, "RPBE": 3.02}, {"member": "tetragonal MoSi₂(112)", "rev-vdW-DF2": 2.4, "r²SCAN+rVV10": 2.75, "optB88-vdW": 2.39, "RPBE": 3.74}, {"member": "tetragonal WSi₂(112)", "rev-vdW-DF2": 2.25, "r²SCAN+rVV10": 2.57, "optB88-vdW": 2.23, "RPBE": 3.58}, {"member": "β-Mo₂N(001)", "rev-vdW-DF2": 1.95, "r²SCAN+rVV10": 2.16, "optB88-vdW": 1.89, "RPBE": 3.58}, {"member": "ε-TaN(10-11)", "rev-vdW-DF2": 1.7, "r²SCAN+rVV10": 1.88, "optB88-vdW": 1.69, "RPBE": 3.39}, {"member": "η₂-CuAl(001)", "rev-vdW-DF2": 2.34, "r²SCAN+rVV10": 2.67, "optB88-vdW": 2.22, "RPBE": 3.55}, {"member": "θ-CuAl₂(001)", "rev-vdW-DF2": 2.57, "r²SCAN+rVV10": 2.91, "optB88-vdW": 2.44, "RPBE": 3.79}, {"member": "θ-CuAl₂(101)", "note": "It moves an atom of the slab by 0.81 Å, so it doesn't simply lie on the face as that was cut.", "rev-vdW-DF2": 3.06, "r²SCAN+rVV10": 3.35, "optB88-vdW": 3.0, "RPBE": 4.27}], "agreement": {"margin": 0.05, "all methods but RPBE": {"on_each_member's_sign": {"agree": 28, "disagree": 0}, "on_each_pair's_order": {"agree": 329, "disagree": 16, "too_close_to_tell": 33}}, "all methods": {"on_each_member's_sign": {"agree": 28, "disagree": 0}, "on_each_pair's_order": {"agree": 304, "disagree": 30, "too_close_to_tell": 44}}, "r²SCAN+rVV10 against rev-vdW-DF2": {"on_each_member's_sign": {"agree": 28, "disagree": 0}, "on_each_pair's_order": {"agree": 346, "disagree": 3, "too_close_to_tell": 29}, "mean_difference": 0.261, "mean_absolute_difference_as_percent_of_the_mean_size": 11.3, "mean_absolute_difference_in_changes_between_members_as_percent_of_their_mean_size": 21.2}, "optB88-vdW against rev-vdW-DF2": {"on_each_member's_sign": {"agree": 28, "disagree": 0}, "on_each_pair's_order": {"agree": 341, "disagree": 6, "too_close_to_tell": 31}, "mean_difference": -0.0193, "mean_absolute_difference_as_percent_of_the_mean_size": 3.7, "mean_absolute_difference_in_changes_between_members_as_percent_of_their_mean_size": 18.0}, "RPBE against rev-vdW-DF2": {"on_each_member's_sign": {"agree": 28, "disagree": 0}, "on_each_pair's_order": {"agree": 320, "disagree": 18, "too_close_to_tell": 40}, "mean_difference": 1.4, "mean_absolute_difference_as_percent_of_the_mean_size": 60.8, "mean_absolute_difference_in_changes_between_members_as_percent_of_their_mean_size": 31.7}}}]}